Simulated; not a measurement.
{"formula": "CuAsO2", "space_group": "C2", "property": "Raman spectrum", "method": {"name": "harmonic modes at Γ, from force constants, Born charges and Raman tensors by perturbation theory in r²SCAN, with Placzek's formula for a powder's areas at 532 nm and 300 K, off resonance", "program": "The DFT code, with our own scripts for the modes, their symmetries and their areas", "known_error": "In our tests on 40 insulators, half of 110 measured Raman lines were met within 1.4%, and nine in ten within 7%; the line of largest area was the one that is measured strongest in 8 of 10 crystals (whose spectra we took from memory), and no efficiency was set against a measured one."}, "notes": ["Strongest means of largest area. Widths aren't calculated, and a narrow line may stand taller.", "Only a few kinds of bond are examined in naming a mode's motion, so it may also stretch others.", "Copper's filled 3d levels lie too high in r²SCAN, which often makes the gap far too narrow, so the electrons' response may be several times too large.", "Stability away from Γ wasn't calculated.", "The remaining notes are on the crystal's structure and ground state.", "r²SCAN binds monovalent Cu in oxides too weakly against divalent Cu and the metal, by about 0.1 eV for each Cu atom in our test against measurement. So it makes Cu₂O unstable against CuO and Cu, though the real one is stable.", "r²SCAN puts Cu's and Ag's filled d levels too high, so such a compound's gap is typically 0.8 to 1.5 eV too narrow, and can close."], "caution": "Some of these results are doubtful; see the notes after them.", "values": {"lines_allowed_by_symmetry": 21, "strongest_line_cm-1": 772, "strongest_line_percent_of_area": 33, "strongest_line_efficiency_1e-9_per_cm_per_sr": 1000, "total_efficiency_1e-9_per_cm_per_sr": 3100, "lines": [{"frequency_cm-1": 98, "symmetry": "A", "area_percent_of_strongest": 29, "kinetic_energy_and_motion": "Cu 47%, As 34%, O 19%"}, {"frequency_cm-1": 110, "symmetry": "B", "area_percent_of_strongest": 17, "kinetic_energy_and_motion": "Cu 87%"}, {"frequency_cm-1": 120, "symmetry": "A", "area_percent_of_strongest": 5, "kinetic_energy_and_motion": "Cu 66%, As 21%"}, {"frequency_cm-1": 122, "symmetry": "A", "area_percent_of_strongest": 6, "kinetic_energy_and_motion": "Cu 63%, As 25%"}, {"frequency_cm-1": 141, "symmetry": "A", "area_percent_of_strongest": 8, "kinetic_energy_and_motion": "O 71%, As 26%"}, {"frequency_cm-1": 170, "symmetry": "B", "area_percent_of_strongest": 1, "kinetic_energy_and_motion": "Cu 48%, As 27%, O 25%"}, {"frequency_cm-1": 197, "symmetry": "A", "area_percent_of_strongest": 22, "kinetic_energy_and_motion": "Cu 52%, O 27%, As 21%"}, {"frequency_cm-1": 223, "symmetry": "B", "area_percent_of_strongest": 2, "kinetic_energy_and_motion": "O 60%, Cu 25%, As 15%"}, {"frequency_cm-1": 233, "symmetry": "B", "area_percent_of_strongest": 1, "kinetic_energy_and_motion": "O 48%, Cu 38%"}, {"frequency_cm-1": 251, "symmetry": "B", "area_percent_of_strongest": 2, "kinetic_energy_and_motion": "As 71%, Cu 17%"}, {"frequency_cm-1": 293, "symmetry": "A", "area_percent_of_strongest": 11, "kinetic_energy_and_motion": "O 58%, As 35%"}, {"frequency_cm-1": 330, "symmetry": "A", "area_percent_of_strongest": 27, "kinetic_energy_and_motion": "O 49%, As 34%, Cu 17%"}, {"frequency_cm-1": 363, "symmetry": "B", "area_percent_of_strongest": 3, "kinetic_energy_and_motion": "O 68%, As 29%"}, {"frequency_cm-1": 417, "symmetry": "A", "area_percent_of_strongest": 27, "kinetic_energy_and_motion": "O 63%, As 32%"}, {"frequency_cm-1": 426, "symmetry": "B", "area_percent_of_strongest": 6, "kinetic_energy_and_motion": "O 82%"}, {"frequency_cm-1": 435, "symmetry": "A", "area_percent_of_strongest": 7, "kinetic_energy_and_motion": "O 89%"}, {"frequency_cm-1": 499, "symmetry": "B", "area_percent_of_strongest": 3, "kinetic_energy_and_motion": "O 89%"}, {"frequency_cm-1": 551, "symmetry": "A", "area_percent_of_strongest": 5, "kinetic_energy_and_motion": "O 94%; stretches As–O"}, {"frequency_cm-1": 631, "symmetry": "B", "area_percent_of_strongest": "<1", "kinetic_energy_and_motion": "O 88%; stretches As–O"}, {"frequency_cm-1": 763, "symmetry": "B", "area_percent_of_strongest": 21, "kinetic_energy_and_motion": "O 87%; stretches As–O"}, {"frequency_cm-1": 772, "symmetry": "A", "area_percent_of_strongest": 100, "kinetic_energy_and_motion": "O 85%; stretches As–O"}], "optical_modes_by_where_symmetry_allows_them": {"Raman and infrared": "11A + 10B"}, "mean_electronic_permittivity": 4.7}, "structure": {"cell": {"a": 8.594, "b": 4.775, "c": 6.131, "beta": 111.03}, "sites": [["Cu", "4c", 0.1318, 0, 0.3233], ["As", "4c", 0.1462, 0.9941, 0.8204], ["O", "4c", 0.2426, 0.3825, 0.3442], ["O", "4c", 0.2411, 0.3423, 0.8921]], "relaxed_in": "r²SCAN", "starting_structure": "a calculated one from the Alexandria database"}, "ground_state": {"method": "r²SCAN", "program": "dft", "energy_above_hull_meV_per_atom": 73, "magnetic_order": "none"}, "notes_on_the_results": {"notes": ["In the vibration at 772 cm⁻¹, with the largest move of an atom taken as 0.1 Å, the first-order changes of length include −0.01 to +0.12 Å for As–O (1.71 to 1.83 Å long, and changing most at 1.71) and −0.06 to 0.00 Å for Cu–O (2.01 to 2.13 Å long, and changing most at 2.04).", "For the three strongest lines, the sites with at least 15% of the kinetic energy are: O1 (85%) in the A line at 772 cm⁻¹; Cu (47%), As (34%) and O1 (17%) in the A line at 98 cm⁻¹; O1 (36%), As (32%) and O2 (27%) in the A line at 417 cm⁻¹. An element's sites are numbered in the structure's order.", "With a least direct gap of only 2.27 eV in r²SCAN, the Raman strengths are rough, and in our test a gap of 1.2 eV gave ZnO the wrong strongest line. They grow fast as a gap narrows, so any error in the gap shows in them, and a laser of 2.33 eV that is near the real gap, or above it, gives other strengths, by resonance.", "Polar modes are given at their transverse frequencies, with only the Raman area that is scattered within about 15 cm⁻¹ of those. Their longitudinal and oblique waves scatter at other frequencies, up to 806 cm⁻¹, and are left out of the lines, the total and the shares."]}, "run_times": {"this_property": ["r²SCAN DFPT Γ-point phonons, permittivity and Born charges with their ground state (8 atoms, 144 k-points, further k-points of its own for the field's response): 47 s on 16 vCPUs (Intel Xeon).", "r²SCAN DFPT Raman tensors and χ⁽²⁾ with their ground state (8 atoms, 100 k-points, further k-points of its own for the field's response): 34 s on 16 vCPUs (AMD EPYC).", "Together these used 22 vCPU-minutes."]}}